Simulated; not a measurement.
{"formula": "Au3ScO6", "space_group": "P-1", "property": "point defect", "of": {"defect": "C on O's site", "site": ["O", "2i", 0.1793, 0.1435, 0.6517]}, "method": {"name": "r²SCAN supercell at one k-point, searched from several starting structures in PBEsol, corrected for its size, and set against HSE06's band edges", "program": "VASP 6.6.1, with our DFT code for the band edges and the permittivity, and pydefect 0.10.1 for the correction", "known_error": "Twenty-four acceptors' levels were 0.26 eV from measured ones on average, and mostly too deep; formation energies were 0.5 eV off for Schottky and Frenkel pairs, nearly all in halides, and a like calculation of neutral oxygen vacancies was 0.8 eV off."}, "notes": ["Charges from 0 to −2 were calculated, in a supercell of 60 atoms whose images lie 9.6 Å apart. There, at one mean-value k-point, away from Γ, VASP relaxed twelve defect structures with PBEsol, and then, with r²SCAN, the best at each charge that the defect held. A relaxation stops, often at its first step in the second functional, once it is predicted to gain under 4 meV more in the first or 8 meV in the second, and that gain is counted. One that runs out of steps may have up to 50 meV left. The size correction (after Kumagai and Oba) uses a static permittivity of 9.4 to 12.9 by axis. Of three sites it is on the one that is lowest at a charge of −2, by 0.02 and 0.14 eV in PBEsol. Its other charges were started only there, and on another site its levels may differ.", "The remaining notes are on the crystal's structure and ground state.", "In our tests on compounds of Rh, Ir, Pd, Pt or Au with oxygen or a halogen, the gap in r²SCAN was typically 30 to 50% narrower than HSE06's, which may itself be too wide."], "caution": "Some of these results are doubtful; see the notes after them.", "values": {"host_band_gap_eV": 2.54, "stable_charges": [0, -1, -2], "further_charges_may_be_stable": true, "transition_levels": [{"charges": "0/-1", "above_valence_band_eV": 1.57, "below_conduction_band_eV": 0.96}, {"charges": "-1/-2", "above_valence_band_eV": 2.04, "below_conduction_band_eV": 0.49}], "formation_energy_with_fermi_level_at_valence_band_top_eV": {"0": 7.21, "-1": 8.79, "-2": 10.83}, "formation_energy_with_fermi_level_in_mid_gap_eV": 7.21, "growth_for_these_energies": {"chemical_potentials_from_elements_at_0_K_eV": {"C": -3.55, "O": -0.28}, "in_equilibrium_with": ["elemental Au", "solid Sc₂O₃ from the Materials Project", "solid Sc₂(CO₃)₃ (structure by analogy)"]}, "unpaired_electrons": {"0": 0, "-1": 1, "-2": 0}, "capture_of_a_carrier": {"charge_before": -1, "captures": "hole", "zero_phonon_line_eV": 1.57, "relaxation_energy_eV": 0.36, "mean_phonon_energy_meV": 58, "huang_rhys_factor": null, "classical_barrier_to_nonradiative_capture_eV": 1.03, "emission_peak_if_radiative_eV": 1.22, "emission_width_at_300_K_eV": 0.38}}, "structure": {"cell": {"a": 4.367, "b": 5.727, "c": 5.832, "alpha": 67.9, "beta": 87.1, "gamma": 90.82}, "sites": [["Au", "1a", 0, 0, 0], ["Au", "1e", 0.5, 0.5, 0], ["Au", "1f", 0.5, 0, 0.5], ["Sc", "1g", 0, 0.5, 0.5], ["O", "2i", 0.1793, 0.1435, 0.6517], ["O", "2i", 0.2393, 0.6884, 0.154], ["O", "2i", 0.3172, 0.6549, 0.6745]], "relaxed_in": "r²SCAN", "starting_structure": "a guess, made by putting other elements into another crystal's structure, and relaxing or resizing it with learned potentials"}, "ground_state": {"method": "r²SCAN", "program": "our DFT code", "energy_above_hull_meV_per_atom": 0, "magnetic_order": "none"}, "notes_on_the_results": {"notes": ["Aligned by the mean electrostatic potential, HSE06's valence-band top lies 0.84 eV below r²SCAN's, and its conduction-band bottom 0.47 eV above r²SCAN's, whose gap is 1.23 eV with the supercell's settings. These values leave out spin–orbit coupling, which narrows the ground state's gap by 0.02 eV. Unless it is said below, a deep level stays put while those edges move, so its depth changes by that edge's shift.", "At a charge of −2, it has 1 O at 1.23 Å and 2 Au at 1.93 to 1.96 Å, where O had 2 Au at 1.97 to 1.99 Å and 1 Sc at 2.08 Å (of which 1 Sc is now 2.82 Å away), and lies 0.3 Å off the site, and one O atom has moved 2.7 Å off its site. At a charge of −1, with one unpaired electron and 66% of the atoms' spin on two Au and one O, it has 1 O at 1.22 Å and 2 Au at 1.96 Å, where O had 2 Au at 1.97 to 1.99 Å and 1 Sc at 2.08 Å (of which 1 Sc is now 2.96 Å away), and lies 0.3 Å off the site, and one O atom has moved 2.5 Å towards the defect's site. At a charge of 0, it has 1 O at 1.21 Å and 2 Au at 1.96 Å, where O had 2 Au at 1.97 to 1.99 Å and 1 Sc at 2.08 Å (of which 1 Sc is now 3.11 Å away), and lies 0.4 Å off the site, and one O atom has moved 2.3 Å towards the defect's site.", "By these energies the crystal can't form from O₂ at 1000 K and 1 bar (−1.10 eV for O), so the growth that needs the least of that gas is taken, whether or not it is the best.", "At a charge of −1 the defect can capture a hole from the valence-band top, which frees 1.57 eV. The atoms then move, by 3.2 amu^½ Å in mass-weighted distance, and give 0.36 eV to phonons, so the emission peaks at 1.22 eV. Of that relaxation, 0.12 eV is the correction for the cell's size, mostly for the ions' polarisation beyond it. The motion and its forces are only those within the cell. By the forces that set off that motion, the phonons' mean energy is 58 meV, and so the Huang–Rhys factor is 6.2. That makes the band 0.34 eV wide at half its height in the cold, and 0.38 eV at 300 K. The two states' parabolas cross 1.0 eV up, which is the classical barrier to capture without light. Any error in HSE06's gap passes into these energies. Stiff modes rule the phonons' mean energy, and far softer ones the atoms' motion, so that Huang–Rhys factor can't be trusted. In our tests in GaN, this method's emission peaks were 0.15 to 0.9 eV too low.", "No run was made at a positive charge, since the search stops where PBEsol shows no level of the defect's own for more holes, so such a state isn't ruled out. Not every starting structure settled in the search for a distortion that traps a hole at a charge of −2, so a lower state at a charge of −1 may have been missed.", "These further numbers aren't settled. At a charge of −1 the search for a trapped hole found one that is bound by 1.36 eV, but its level reached the gap's other edge, where this method can't follow it. The distortion that traps the hole costs 0.42 eV, so that its light would peak at 0.76 eV.", "Only the nearest neighbours are listed, so longer bonds may be left out. HSE06 often makes so wide a gap too narrow, by a few tenths of an eV or, in the widest, by over 2 eV, so levels may lie further from one edge or both than is given, and one just inside the true gap may be missed. The edges' error also passes into the formation energies of charged states, and of those with a shallow or localised carrier."]}, "run_times": {"this_property": ["Our DFT code, r²SCAN single point (10 atoms, 72 k-points): 9 s on 4 vCPUs (AMD EPYC).", "Our DFT code, HSE06 single point with band energies (10 atoms, 120 k-points, bands at 4 k-points): 76 s on 16 vCPUs (AMD EPYC).", "Our DFT code, r²SCAN single point with band energies (10 atoms, 140 k-points, bands at 4 k-points): 14 s on 4 vCPUs (AMD EPYC).", "Our DFT code, r²SCAN DFPT Γ-point phonons, permittivity and Born charges with their ground state (10 atoms, 180 k-points, further k-points of its own for the field's response): 63 s on 16 vCPUs (AMD EPYC).", "pydefect, finite-size charge corrections, 15 runs: 2 to 3 s each on 4 vCPUs (AMD EPYC), summing to 32 s.", "Its runs, timed or not, include those on the perfect crystal, and any on an element, but not those behind its hull of competing phases."]}}